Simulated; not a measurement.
{"formula": "Ba3CrPu2O9", "space_group": "P3m1", "property": "relaxed structure and formation energy", "method": {"name": "r²SCAN+U (U = 1 eV on Cr and 1 eV on Pu)", "program": "dft", "known_error": "On 18 oxides and halides of Np and Pu in our tests, each left out of the fit of its elements' energies, it missed measured formation enthalpies by 0.04 eV per atom on average, but, partly against estimated enthalpies, it put some halides 0.05 to 0.27 too low."}, "notes": ["A learned potential took the relaxation's first steps, and DFT finished it. No distortion of lower symmetry was looked for, except any that an order of spins or orbitals brings, so the crystal may be unstable against one.", "The values with spin–orbit coupling rest on a further run, with no atom moved and the spins started along c. All the others leave it out.", "The hull is built from a list of measured and predicted phases of these elements, in the same method. Most of those were relaxed by a learned potential and then loosely by DFT, which in a few left the potential's cell as it was.", "The energies of the metals with a U, and of O₂, F₂ and Cl₂, each have a shift that is fitted to measured formation enthalpies.", "The density takes Pu's mass number as 244.", "A label such as Ba1 counts that element's sites, in the structure's order.", "The formation energy is relative to bcc Ba, Cr's fitted energy, Pu's fitted energy and O₂'s fitted energy.", "Our list of phases has no other structure of this formula, so none was compared.", "The moments on plutonium are the spins alone, without the orbital moment, which opposes the spin and is usually as large or larger. The real moments on plutonium, and their order, may be quite different, or they may vanish.", "Plutonium has no stable isotope, so this crystal is radioactive.", "The formation energy isn't corrected for spin–orbit coupling.", "In our tests on oxides, the gap in r²SCAN with a U missed measured ones by 0.5 eV on average, and was about as often too wide as too narrow.", "r²SCAN+U can choose the wrong magnetic order, or give one to a crystal that really has none.", "With a U, an order of the d orbitals can distort a crystal far more than it really does."], "caution": "Some of these results are doubtful; see the notes after them.", "structure": {"cell": {"a": 5.97, "c": 7.381}, "sites": [["Ba", "1a", 0, 0, 0], ["Ba", "1b", "1/3", "2/3", 0.3422], ["Ba", "1c", "2/3", "1/3", 0.6571], ["Cr", "1a", 0, 0, 0.4978], ["Pu", "1b", "1/3", "2/3", 0.8178], ["Pu", "1c", "2/3", "1/3", 0.1817], ["O", "3d", 0.1621, 0.8379, 0.6584], ["O", "3d", 0.4978, 0.5022, 0.9922], ["O", "3d", 0.842, 0.158, 0.3432]], "relaxed_in": "r²SCAN+U (U = 1 eV on Cr and 1 eV on Pu)", "before_relaxation": {"source": "a calculated one from the Alexandria database", "space_group": "P-3m1", "cell": {"a": 6.014, "c": 7.418}, "sites": [["Ba", "1a", 0, 0, 0], ["Ba", "2d", "1/3", "2/3", 0.344], ["Cr", "1b", 0, 0, 0.5], ["Pu", "2d", "1/3", "2/3", 0.8225], ["O", "3e", 0.5, 0, 0], ["O", "6i", 0.1615, 0.8385, 0.66]]}}, "values": {"formation_energy_eV_per_atom": -3.119, "energy_above_hull_meV_per_atom": 25, "band_gap_eV": 1.35, "gap_is_direct": false, "least_direct_gap_eV": 1.38, "density_g_per_cm3": 7.99, "volume_Å3_per_atom": 15.19, "magnetic_order": "ferrimagnetic", "kind_of_order_is_decided_in_this_method": false, "net_moment_μB_per_formula_unit": 4.0, "band_gap_with_spin_orbit_eV": 1.31, "dimensions_of_bonding": 3, "is_polar": false, "nearest_neighbours_Å": {"Cr–O": 1.99, "Pu–O": 2.13, "Ba–O": 2.93}, "neighbours": {"Ba1, Ba2 and Ba3": "12 O at 2.93 to 3.09 Å [BaO₁₂ cuboctahedron]", "Cr": "6 O (3 at 1.99 and 3 at 2.05 Å) [CrO₆ octahedron]", "Pu1": "6 O at 2.13 Å [PuO₆ octahedron]", "Pu2": "6 O (3 at 2.17 and 3 at 2.24 Å) [PuO₆ octahedron, angles 85 to 93°]", "O1 and O3": "1 Cr at 1.99 to 2.05 Å, 1 Pu at 2.13 to 2.17 Å and 4 Ba at 2.93 to 3.03 Å", "O2": "2 Pu at 2.13 and 2.24 Å (178° apart) and 4 Ba (2 at 2.99, 1 at 3.03 and 1 at 3.09 Å)"}, "shortest_distances_of_other_pairs_Å": {"Ba–Pu": 3.51, "Ba–Cr": 3.63}, "lowest_mixture_of_other_formulas": [{"formula": "Ba2CrO4", "space_group": "Pnma", "share_of_atoms": 0.467, "formation_energy_eV_per_atom": -2.773, "structure_is_from": "the Materials Project"}, {"formula": "BaPuO3", "space_group": "Pnma", "share_of_atoms": 0.333, "formation_energy_eV_per_atom": -3.381, "structure_is_from": "the Materials Project"}, {"formula": "PuO2", "space_group": "Fm-3m", "share_of_atoms": 0.2, "formation_energy_eV_per_atom": -3.613, "structure_is_from": "the Materials Project"}], "energy_above_that_mixture_meV_per_atom": 25}, "notes_on_the_results": {"notes": ["The crystal's structure is within 0.1 Å of space group P-3m1.", "The crystal's relaxation began in space group P-3m1 with 15 atoms in the primitive cell, and didn't keep that symmetry.", "Through its 12 O, Ba1 shares faces with 6 Ba, 2 Cr and 6 Pu, and corners with 12 Ba. Through their 12 O, Ba2 and Ba3 each share faces with 6 Ba, 3 Cr and 5 Pu, and corners with 12 Ba. Through its 6 O, Cr shares faces with 8 Ba, and corners with 6 Pu. Through its 6 O, each Pu shares faces with 8 Ba, and corners with 3 Cr and 3 Pu (Pu–O–Pu 178°).", "The magnetic order is undecided, since the lowest states are too close to rank with confidence.", "The gap depends on the order: in r²SCAN+U and on the same k-points, another state, with opposed spins and no net moment, has a gap that is 0.05 eV narrower.", "Occupations of the d and f shells' natural orbitals, out of 1 for each spin, with U = 1 eV on Cr and 1 eV on Pu: Cr, majority 0.98 × 3, 0.31 × 2 and minority 0.23 × 2, 0.10 × 2, 0.09; Pu1, majority 0.99 × 3, 0.32, 0.30 × 2, 0.03 and minority 0.21 × 2, 0.20, 0.09, 0.08 × 2, 0.00; Pu2, majority 0.99, 0.98 × 3, 0.16 × 2, 0.11 and minority 0.13 × 2, 0.11, 0.06, 0.05 × 2, 0.00. These 5f orbitals are found without spin–orbit coupling, which would mix them, so the real states are combinations of them.", "The electrons with a U may settle in several states, and this is the lowest that a search found in this cell. The orbitals with a U have less symmetry than the starting structure, and the atoms were free to follow.", "The band gap runs from the top of the valence bands at L in the minority spin to the bottom of the conduction bands at L in the other. The least direct gap within one spin lies at a point near k = (0.43, 0, 0.17). Here k is in the reciprocal axes of the conventional cell."]}, "run_times": {"relaxation_and_ground_state": ["The learned potential PET-OMat, first guess at the structure, which DFT may not use (15 atoms): 6 s on 4 vCPUs (AMD EPYC).", "r²SCAN+U single point, 15 runs (15 atoms, spin-polarised): from 28 s (24 k-points, light settings) to 19 min (48 k-points) on 4 vCPUs (Intel Xeon), summing to 69 min.", "r²SCAN+U single point, 12 runs (30 atoms, spin-polarised, light settings): from 27 s to 4.0 min (both of those: 32 k-points) on 16 vCPUs, summing to 17 min.", "r²SCAN+U search for the lowest filling of the orbitals, 3 runs (15 atoms, spin-polarised, light settings): from 38 s (12 k-points) to 11 min (18 k-points) on 4 vCPUs (Intel Xeon), summing to 19 min.", "r²SCAN+U relaxation, 8 runs (spin-polarised): from 84 s (15 atoms, 192 k-points, 2 steps) to 11 min (30 atoms, 32 k-points, 18 steps) on 16 vCPUs (Intel Xeon), summing to 38 min.", "r²SCAN+U single point with band energies, 2 runs (15 atoms, 192 k-points, spin-polarised): 90 s (bands at 105 k-points) and 1.7 min (bands at 74 k-points) on 16 vCPUs (Intel Xeon).", "r²SCAN+U single point with band energies (15 atoms, 36 k-points, bands at 17 k-points, spin-polarised): 91 s on 4 vCPUs (Intel Xeon).", "r²SCAN+U+SOC single point with band energies (15 atoms, 36 k-points, bands at 17 k-points): 3.2 min on 16 vCPUs (Intel Xeon).", "Together these used 22 vCPU-hours."]}}